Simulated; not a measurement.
{"formula": "PbP7", "space_group": "P2_1/c", "property": "spin–orbit splittings at the band edges", "method": {"name": "r²SCAN with spin–orbit coupling", "program": "dft", "known_error": "In our tests on 11 semiconductors with no atom heavier than tellurium, r²SCAN's split-off energies were typically 5% under the measured ones (in Carrier and Wei, arXiv:cond-mat/0403409), while its gaps are usually too narrow, and its spin splittings have had only one test against measurement (Sakano et al., arXiv:1205.3005)."}, "notes": ["The bands, and so the gap, were made self-consistent with spin–orbit coupling, with no atom moved.", "The crystal has an inversion, which with time reversal keeps every level twofold, so no band's spins are split.", "Coordinates of k are in the reciprocal axes of the conventional cell.", "The remaining notes are on the crystal's structure and ground state.", "With spin–orbit coupling a gap in r²SCAN is usually too narrow, so it needn't be nearer the real one than the gap without."], "caution": "The crystal's structure or ground state is in some doubt; see the notes after the results.", "structure": {"cell": {"a": 9.772, "b": 6.874, "c": 12.757, "beta": 122.73}, "sites": [["Pb", "4e", 0.1979, 0.0182, 0.4368], ["P", "4e", 0.0397, 0.098, 0.8213], ["P", "4e", 0.0507, 0.0857, 0.0868], ["P", "4e", 0.2648, 0.571, 0.4032], ["P", "4e", 0.2954, 0.5499, 0.6882], ["P", "4e", 0.3616, 0.0694, 0.8002], ["P", "4e", 0.4004, 0.0845, 0.0878], ["P", "4e", 0.4134, 0.1215, 0.361]], "relaxed_in": "r²SCAN", "starting_structure": "a calculated one from the Materials Project"}, "values": {"r²SCAN_gap_without_the_coupling_eV": 1.0, "r²SCAN_gap_with_the_coupling_eV": 0.89, "valence_top_at": "zone-boundary point k = (0.5, 0, 0)", "conduction_bottom_at": "near k = (0.02, 0, 0.09)", "valence_spin_splitting_meV": 0, "valence_spin_splitting_coefficient_α_eV_Å": 0, "conduction_spin_splitting_meV": 0, "conduction_spin_splitting_coefficient_α_eV_Å": 0}, "ground_state": {"method": "r²SCAN", "program": "dft", "energy_above_hull_meV_per_atom": 0, "magnetic_order": "none"}, "notes_on_the_results": {"notes": ["Without the coupling, neither edge is a threefold level that lies clear of the other bands, so no split-off energy is given.", "The remaining notes are on the crystal's structure and ground state.", "Another structure of this formula, one built by analogy in space group P1, is large and not calculated here, and lies about 8 meV per atom below the crystal by learned potentials' estimate. That is too little for an estimate to count, so the energy above the hull may be too low. The estimate rests on a structure that a learned potential relaxed, and DFT didn't.", "Spin–orbit coupling narrows the gap in r²SCAN little, if at all. In our tests on such compounds of Pb, Bi or Po, that gap was typically 20 to 30% narrower than HSE06's, which may itself be too wide."]}, "run_times": {"this_property": ["r²SCAN+SOC single point with band energies (32 atoms, 18 k-points, with a search for the band edges over many further k-points): 58 s on 16 vCPUs (AMD EPYC)."]}}